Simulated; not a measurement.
{"formula": "Ag2SnTeO6", "space_group": "C2/m", "property": "Bader charges", "method": {"name": "r²SCAN, with Bader's analysis of the density", "program": "our DFT code", "known_error": "In our tests on over 100 crystals, our DFT code's and VASP's mean charges of an element differed by 0.01 e in the median, and by about 0.3 e at most, in perchlorates, where our DFT code's match a calculation with all the electrons."}, "notes": ["A Bader charge is not an oxidation state: in a salt it's usually smaller, and in an alloy it also counts how the atoms share the space.", "Our own script averages the atoms' charges, and gives any maximum of the density on a bond between two like atoms of a non-metal or metalloid to those atoms.", "The values leave out spin–orbit coupling.", "The remaining notes are on the crystal's structure and ground state.", "The ground state's two gaps alone don't show whether spin–orbit coupling has inverted the bands.", "r²SCAN puts Cu's and Ag's filled d levels too high, so such a compound's gap is typically 0.8 to 1.5 eV too narrow, and can close."], "values": {"mean_charges_e": {"Ag": 0.7, "Sn": 2.64, "Te": 3.44, "O": -1.25}, "mean_basin_volumes_Å3": {"Ag": 16.1, "Sn": 9.7, "Te": 8.4, "O": 11.6}}, "structure": {"cell": {"a": 9.525, "b": 5.589, "c": 5.535, "beta": 125.44}, "sites": [["Ag", "4i", 0.2501, 0, 0.7432], ["Sn", "2a", 0, 0, 0], ["Te", "2d", 0, 0.5, 0.5], ["O", "4i", 0.2589, 0, 0.164], ["O", "8j", 0.0507, 0.2573, 0.311]], "relaxed_in": "r²SCAN", "starting_structure": "a calculated one from the Open Quantum Materials Database"}, "ground_state": {"method": "r²SCAN", "program": "our DFT code", "energy_above_hull_meV_per_atom": 71, "magnetic_order": "none"}, "notes_on_the_results": {"notes": ["The remaining notes are on the crystal's structure and ground state.", "The crystal's relaxation began in space group P2_1/c with 20 atoms in the primitive cell, and ended within 0.03 Å of the higher symmetry of space group C2/m."]}, "run_times": {"this_property": ["Our DFT code, r²SCAN single point with Bader charges (10 atoms, 9×9×9 k-mesh): 13 s on 16 vCPUs (AMD EPYC)."]}}